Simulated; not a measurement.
{"formula": "CaScCo4", "space_group": "F-43m", "property": "magnetocrystalline anisotropy and orbital moments", "method": {"name": "r²SCAN with spin–orbit coupling, by second variation with a local stand-in for r²SCAN's exchange–correlation kernel in the spins' response", "program": "dft", "known_error": "We haven't tested its orbital moments against measurements."}, "notes": ["Orbital moments are means over a site's atoms, within atomic spheres, in second variation, and positive where parallel to the atom's spin.", "The finest k-mesh has 432 points, with 60 empty bands and a smearing of 0.1 eV.", "The remaining notes are on the crystal's structure and ground state.", "r²SCAN puts the magnetic metals Cr, Fe and Co too low in energy beside many of their compounds, so one that has been made can seem unstable, most of all where that element is among its competing phases.", "r²SCAN can give a metal moments that are too large, or that the real one lacks, and can choose the wrong order."], "values": {"anisotropy_constant_MJ_per_m3": null, "spin_magnetisation_T": 0.65, "orbital_moments_μB": {"spins along a": {"Ca": -0.002, "Sc": -0.012, "Co": 0.088}}}, "structure": {"cell": {"a": 7.045}, "sites": [["Ca", "4a", 0, 0, 0], ["Sc", "4c", 0.25, 0.25, 0.25], ["Co", "16e", 0.6241, 0.6241, 0.6241]], "relaxed_in": "r²SCAN", "starting_structure": "a calculated one from the Alexandria database"}, "ground_state": {"method": "r²SCAN", "program": "dft", "energy_above_hull_meV_per_atom": 127, "magnetic_order": "ferrimagnetic"}, "notes_on_the_results": {"notes": ["Spin–orbit coupling is added to the collinear state by second variation. In r²SCAN the spin moments within atomic spheres are Ca −0.20, Sc −0.54, Co 1.69 μB.", "The crystal and its order are cubic, so to second order in the coupling no direction is favoured. The fourth-order constant that is left isn't calculated. In a metal it is usually some hundredths of a MJ/m³, but can be much more where an atom has a large orbital moment."]}, "run_times": {"this_property": ["r²SCAN single point with force-theorem magnetic anisotropy (6 atoms, 432 k-points, spin-polarised): 1.7 min on 4 vCPUs (Intel Xeon)."]}}